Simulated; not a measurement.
{"formula": "TiPdCu", "space_group": "I4mm", "property": "electric field gradients and quadrupole couplings", "method": {"name": "r²SCAN", "program": "our DFT code", "known_error": "In our tests on 74 crystals, 83 quadrupole couplings of various elements lay typically 10% from the measured ones, and within 25% four times in five, though small ones can be far off."}, "notes": ["The gradients are for atoms at rest. Vzz is the tensor's principal value of largest size. A coupling is the size of eQVzz/h, for the isotope's tabulated quadrupole moment Q (Stone, IAEA, INDC(NDS)-0833, 2021).", "The gradient at Pd is what is left of large parts that cancel. In our repeats of gradients over 0.3 × 10²¹ V/m² that passed our other checks, our DFT code's and VASP's sizes differed by over a quarter at 3 of 36 sites of Pd and 12 of 55 of Pt."], "caution": "Some of these results are doubtful; see the notes after them.", "values": {"sites": {"Ti": {"Vzz_1e21_V_per_m2": -0.07, "asymmetry": 0.0, "isotope": "49Ti", "quadrupole_coupling_size_MHz": 0.388, "highest_NQR_line_MHz": 0.083}, "Pd": {"Vzz_1e21_V_per_m2": -4.61, "asymmetry": 0.0, "isotope": "105Pd", "quadrupole_coupling_size_MHz": 73.5, "highest_NQR_line_MHz": 22.1}, "Cu": {"Vzz_1e21_V_per_m2": -1.84, "asymmetry": 0.0, "Vzz_axis": "along c (along its bonds to Pd and Ti)", "isotope": "63Cu", "quadrupole_coupling_size_MHz": 9.81, "highest_NQR_line_MHz": 4.91}}}, "structure": {"cell": {"a": 3.236, "c": 8.136}, "sites": [["Ti", "2a", 0, 0, 0], ["Pd", "2a", 0, 0, 0.3342], ["Cu", "2a", 0, 0, 0.6641]], "relaxed_in": "r²SCAN", "starting_structure": "a guess, made by putting other elements into another crystal's structure, and relaxing or resizing it with learned potentials"}, "ground_state": {"method": "r²SCAN", "program": "our DFT code", "energy_above_hull_meV_per_atom": 13, "magnetic_order": "none"}, "notes_on_the_results": {"notes": ["By Löwdin's projections, Cu's d orbitals hold 9.68 electrons, and dxy + dx²−y² − (dxz + dyz)/2 − dz² is +0.02, with z along the axis of Vzz. These counts move charge from anions to cations, so they compare only between sites with like neighbours, and to about 0.03 electron. A positive imbalance makes Vzz more positive, but uneven p orbitals, which aren't counted, often outweigh it.", "At Ti and Pd, a coarser mesh of k-points may change the gradient by up to a quarter, or by 0.04 × 10²¹ V/m² where it is small.", "The remaining notes are on the crystal's structure and ground state.", "The crystal lies 13 meV per atom above another structure of this formula, one built by analogy with a form of TiPdSi, in space group Pnma."]}, "run_times": {"this_property": ["Our DFT code, r²SCAN single point with electric field gradients (3 atoms, 23,328 k-points): 25 s on 16 vCPUs (AMD EPYC).", "Our DFT code, r²SCAN single point with electric field gradients (3 atoms, 9,375 k-points): 40 s on 4 vCPUs (AMD EPYC).", "Our DFT code, r²SCAN single point (3 atoms, 5,400 k-points): 25 s on 4 vCPUs (AMD EPYC).", "Together these used 11 vCPU-minutes."]}}